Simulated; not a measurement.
{"material": "amorphous SiO₂/largely crystalline HfO₂ with an oxide layer of 50% Bi and 50% Rb", "family": "dipole layers between amorphous silica and largely crystalline hafnia", "design": {"dopant": "Rb", "codopant": "Bi", "share": 50}, "added_cations_1e14_per_cm2": {"Bi": 3.63, "Rb": 3.63}, "method": "Learned potentials made this structure. NEP89 quenched the two films, and PET-MAD relaxed them, and then, with every mass set to 25 u, melted the middle of the stack at 5000 K, held it at 3200 K for 4.5 ps, cooled it to 1400 K in 9 ps and then to 100 K, and relaxed it. r²SCAN at 500 eV (PAW, Γ point, dipole correction) then relaxed it for up to 12 steps, towards 0.12 eV/Å. Atoms tagged 0 stayed where the potentials put them, and those tagged 2 moved as one body. The undoped stacks' and crystalline oxides' values were calculated beforehand in the DFT code, with the same PAW files. A threshold shift is the vacuum step of a blank, which is the same stack with a layer of HfO₂, less this stack's.", "check_against_measurements": "This method missed its check: for six elements, differences between mean shifts were 0.32 V off, where 0.25 was allowed and predicting no change gives 0.44. That supports a large change's direction, and not its size. The other quantities are unchecked. No measured shift was compared for Bi. No measured shift was compared for Rb.", "limits": "There is no silicon channel, gate metal or fixed charge, and the layer was put at the interface by hand. The potentials have no explicit long-range electrostatics. PET-MAD's energies favour large dipoles more than r²SCAN's do, so it probably exaggerates differences between layers. The slab's free faces can set its gap. The melt's height is fixed by an assumed volume for each oxide, which the added thickness mostly repeats.", "note": "This is one small glass. Its step scatters from glass to glass by 0.6 to 1.2 V, depending on the layer, so only the mean of many is a prediction. A state's shares are as the DFT code divides it among the atoms, and another division would give other shares.", "zero_of_the_shifts": "The blank only adds HfO₂ to HfO₂, which should shift nothing, yet its vacuum step lies 0.26 ± 0.05 V from that of the stack with no layer, for an unknown cause. So the zero of these shifts is unsure by about that much, and those from the blank were mostly more negative than the measured ones.", "threshold_shift_of_all_cells_V": {"mean": -1.422, "standard_error": 0.084, "cells": 125, "mean_from_the_stack_with_no_layer": -1.171}, "r2SCAN": {"vacuum_step_hafnia_less_silica_eV": -1.413, "slab_gap_eV": 3.693, "highest_filled_state_shares": {"Si": 0.01, "O": 0.91, "Hf": 0.03, "Bi": 0.04, "Rb": 0.01}, "lowest_empty_state_shares": {"Si": 0.01, "O": 0.42, "Hf": 0.1, "Bi": 0.41, "Rb": 0.06}, "threshold_shift_V": 0.017, "largest_force_left_eV_per_angstrom": 0.253, "dopants": {"Bi": {"effective_coordination_number": 3.58, "oxygen_bond_angstrom": 2.184, "share_of_its_oxygens_on_Si": 0.27, "share_of_its_oxygens_on_Hf": 0.8}, "Rb": {"effective_coordination_number": 6.0, "oxygen_bond_angstrom": 3.061, "share_of_its_oxygens_on_Si": 0.57, "share_of_its_oxygens_on_Hf": 0.48}}, "Si_O_Si_bridges": 45, "oxygens_on_one_Si": 7, "O_O_bonds": 0}, "structure_from_the_learned_potentials": {"cell_angstrom": [10.5, 10.5, 29.0], "elements": "Si O O Si O O O O O O O O O O Si O O O O Si O Si O Si O O O Si O O Si O Si Si O O O O O Si O O Si Si Si Si Si O O O O O O Si Si O O O Si Si Si Si O O O O O O Si Si O O O O Hf O O Hf Hf O O Hf O O O O O Hf Hf O O Hf Hf O O Hf O O O O O Hf O O O Hf Hf Hf O O Hf O O O Hf O O O O O O O O Hf O Hf Hf Hf Hf O O O O O O O O Hf Hf Hf Hf O O O O O Bi O O Bi Bi Rb O Rb Bi O Rb O O Rb", "tags": "1001111100110100100000001010110110011001000101000001100100111100111110012212212222211111122211212111212122211212122211221122112121112212122211111111111111111111", "positions_angstrom": [[5.781, 5.5, 9.725], [6.033, 1.217, 6.115], [3.886, 8.082, 8.431], [2.158, 7.822, 12.59], [0.284, 2.666, 10.778], [9.549, 4.594, 11.844], [9.725, 0.644, 9.726], [7.062, 4.721, 10.522], [4.447, 2.524, 7.841], [1.002, 2.716, 5.078], [1.892, 7.585, 14.11], [8.211, 2.398, 11.229], [8.086, 0.843, 7.801], [1.231, 7.921, 9.417], [3.244, 1.565, 8.371], [6.092, 9.52, 7.647], [2.085, 4.236, 11.266], [9.304, 9.105, 7.85], [6.905, 5.936, 5.843], [1.547, 9.244, 5.682], [5.449, 5.414, 8.094], [9.769, 4.477, 8.311], [0.288, 3.91, 7.21], [2.596, 6.413, 5.805], [6.65, 8.094, 11.802], [10.462, 9.365, 5.403], [7.784, 9.504, 9.904], [6.982, 0.121, 6.817], [4.85, 6.563, 10.625], [4.619, 4.25, 10.12], [2.14, 1.703, 5.693], [7.161, 4.014, 13.069], [5.913, 9.472, 16.555], [4.805, 9.402, 8.618], [7.857, 9.764, 5.749], [9.002, 3.175, 8.908], [1.192, 8.998, 11.826], [8.753, 5.523, 7.62], [1.642, 5.239, 5.207], [3.493, 3.397, 10.854], [5.622, 3.816, 5.942], [9.032, 7.354, 5.786], [8.516, 5.862, 6.056], [7.734, 7.967, 10.47], [4.952, 2.414, 6.291], [9.398, 2.177, 10.119], [9.152, 8.893, 6.214], [4.192, 6.049, 5.785], [2.104, 0.169, 5.141], [2.278, 7.878, 5.1], [9.487, 4.816, 5.195], [2.996, 2.098, 9.897], [1.293, 6.66, 11.697], [5.515, 5.344, 6.458], [2.284, 7.912, 8.182], [5.055, 9.334, 10.234], [2.138, 6.531, 7.36], [2.01, 1.713, 7.329], [8.733, 10.243, 8.831], [0.49, 7.826, 10.844], [0.48, 4.299, 10.946], [7.951, 4.0, 11.655], [3.814, 0.082, 8.209], [1.738, 9.137, 7.285], [0.146, 5.091, 9.552], [9.353, 7.735, 10.894], [8.567, 6.995, 19.531], [4.063, 2.824, 12.276], [5.052, 8.023, 11.235], [0.465, 4.179, 5.62], [3.65, 2.209, 5.343], [7.032, 6.932, 9.496], [7.354, 10.14, 23.856], [2.106, 3.129, 23.873], [6.866, 8.513, 19.575], [2.106, 10.133, 23.861], [4.55, 6.626, 23.922], [3.152, 7.998, 20.004], [5.978, 3.129, 22.382], [9.794, 3.132, 23.919], [7.354, 3.136, 23.849], [0.733, 10.134, 22.389], [9.795, 6.636, 23.913], [8.197, 2.74, 15.724], [7.106, 1.784, 18.181], [0.834, 10.018, 20.259], [0.971, 3.198, 20.322], [1.784, 1.232, 19.696], [10.314, 3.48, 18.584], [2.106, 6.636, 23.872], [4.55, 3.124, 23.917], [0.736, 3.135, 22.398], [2.894, 3.262, 16.594], [1.816, 4.103, 18.148], [10.119, 4.883, 22.104], [3.237, 9.965, 17.456], [2.142, 8.381, 21.909], [6.185, 2.904, 20.312], [6.275, 10.496, 20.174], [3.424, 5.15, 16.211], [7.39, 8.383, 21.904], [2.683, 4.437, 19.946], [10.117, 8.385, 22.098], [4.849, 8.463, 19.194], [2.145, 4.886, 21.916], [8.648, 8.384, 23.486], [3.398, 1.376, 23.494], [5.082, 1.58, 19.203], [6.7, 4.77, 18.075], [7.392, 4.891, 21.9], [8.105, 1.329, 19.808], [4.549, 10.126, 23.92], [3.589, 6.117, 19.548], [9.795, 10.134, 23.912], [8.645, 1.384, 23.483], [7.389, 1.384, 21.898], [5.143, 0.252, 17.343], [4.67, 2.946, 17.688], [10.118, 1.387, 22.099], [4.862, 1.377, 22.098], [3.44, 0.069, 19.554], [10.126, 1.537, 18.744], [4.868, 4.88, 22.107], [3.398, 8.376, 23.495], [6.203, 5.165, 15.612], [10.188, 8.304, 19.398], [8.646, 4.883, 23.486], [6.461, 3.29, 16.643], [5.98, 10.13, 22.387], [2.214, 8.41, 18.346], [1.156, 3.004, 15.544], [10.192, 8.206, 17.456], [2.142, 1.388, 21.91], [4.866, 8.377, 22.104], [8.776, 3.546, 19.822], [7.355, 6.635, 23.865], [6.192, 6.611, 20.335], [0.736, 6.634, 22.395], [5.984, 6.63, 22.392], [3.401, 4.877, 23.5], [7.56, 5.226, 19.782], [9.682, 4.677, 17.141], [4.525, 8.548, 16.359], [3.487, 2.664, 20.003], [1.855, 9.641, 16.047], [6.688, 9.83, 15.228], [5.07, 4.363, 13.697], [2.368, 1.384, 17.674], [6.917, 8.634, 17.563], [9.773, 4.014, 15.196], [1.435, 7.619, 16.312], [6.242, 0.871, 13.014], [3.764, 8.17, 12.262], [7.723, 7.374, 14.475], [5.01, 6.244, 17.155], [0.928, 6.873, 20.265], [1.799, 1.111, 12.879], [8.65, 9.787, 19.607], [4.914, 2.852, 15.146], [9.227, 0.134, 16.437]]}, "structure_after_r2SCAN": {"cell_angstrom": [10.5, 10.5, 29.0], "elements": "Si O O Si O O O O O O O O O O Si O O O O Si O Si O Si O O O Si O O Si O Si Si O O O O O Si O O Si Si Si Si Si O O O O O O Si Si O O O Si Si Si Si O O O O O O Si Si O O O O Hf O O Hf Hf O O Hf O O O O O Hf Hf O O Hf Hf O O Hf O O O O O Hf O O O Hf Hf Hf O O Hf O O O Hf O O O O O O O O Hf O Hf Hf Hf Hf O O O O O O O O Hf Hf Hf Hf O O O O O Bi O O Bi Bi Rb O Rb Bi O Rb O O Rb", "tags": "1001111100110100100000001010110110011001000101000001100100111100111110012212212222211111122211212111212122211212122211221122112121112212122211111111111111111111", "positions_angstrom": [[5.838, 5.504, 9.72], [6.033, 1.217, 6.115], [3.886, 8.082, 8.431], [2.101, 7.94, 12.529], [0.421, 2.651, 10.635], [9.694, 4.554, 11.788], [9.811, 0.605, 9.656], [7.167, 4.744, 10.519], [4.447, 2.524, 7.841], [1.002, 2.716, 5.078], [1.617, 7.884, 14.041], [8.353, 2.358, 11.151], [8.086, 0.843, 7.801], [1.204, 7.888, 9.382], [3.244, 1.565, 8.371], [6.092, 9.52, 7.647], [2.171, 4.292, 11.202], [9.304, 9.105, 7.85], [6.905, 5.936, 5.843], [1.547, 9.244, 5.682], [5.449, 5.414, 8.094], [9.769, 4.477, 8.311], [0.288, 3.91, 7.21], [2.596, 6.413, 5.805], [6.649, 8.105, 11.789], [10.462, 9.365, 5.403], [7.792, 9.532, 9.911], [6.982, 0.121, 6.817], [4.879, 6.549, 10.646], [4.729, 4.236, 10.101], [2.14, 1.703, 5.693], [7.397, 3.857, 12.997], [7.069, 9.607, 16.196], [4.805, 9.402, 8.618], [7.857, 9.764, 5.749], [9.037, 3.151, 8.871], [1.169, 9.082, 11.704], [8.753, 5.523, 7.62], [1.642, 5.239, 5.207], [3.586, 3.419, 10.848], [5.622, 3.816, 5.942], [9.032, 7.354, 5.786], [8.516, 5.862, 6.056], [7.713, 7.99, 10.461], [4.952, 2.414, 6.291], [9.52, 2.14, 10.039], [9.152, 8.893, 6.214], [4.192, 6.049, 5.785], [2.104, 0.169, 5.141], [2.278, 7.878, 5.1], [9.487, 4.816, 5.195], [3.067, 2.105, 9.91], [1.266, 6.726, 11.715], [5.515, 5.344, 6.458], [2.284, 7.912, 8.182], [5.039, 9.331, 10.24], [2.138, 6.531, 7.36], [2.01, 1.713, 7.329], [8.744, 10.246, 8.82], [0.464, 7.853, 10.796], [0.583, 4.27, 10.86], [8.114, 3.958, 11.572], [3.814, 0.082, 8.209], [1.738, 9.137, 7.285], [0.182, 5.106, 9.511], [9.333, 7.737, 10.887], [9.732, 7.201, 19.181], [4.166, 2.933, 12.288], [5.05, 8.018, 11.24], [0.465, 4.179, 5.62], [3.65, 2.209, 5.343], [7.026, 6.951, 9.478], [8.531, 10.332, 23.515], [3.283, 3.321, 23.532], [8.023, 8.71, 19.22], [3.283, 10.325, 23.52], [5.726, 6.818, 23.581], [4.319, 8.199, 19.679], [7.155, 3.321, 22.041], [10.97, 3.324, 23.578], [8.53, 3.328, 23.508], [1.91, 10.326, 22.048], [10.972, 6.828, 23.572], [9.291, 3.048, 15.459], [8.214, 1.958, 17.837], [1.995, 10.22, 19.937], [2.115, 3.382, 19.98], [2.949, 1.419, 19.379], [11.479, 3.661, 18.223], [3.283, 6.828, 23.531], [5.726, 3.316, 23.576], [1.912, 3.327, 22.057], [3.962, 3.34, 16.28], [2.96, 4.296, 17.857], [11.296, 5.075, 21.763], [4.402, 10.114, 17.117], [3.319, 8.573, 21.569], [7.37, 3.072, 19.97], [7.42, 10.675, 19.838], [4.368, 5.314, 15.806], [8.567, 8.575, 21.564], [3.845, 4.618, 19.619], [11.294, 8.577, 21.757], [5.992, 8.649, 18.811], [3.322, 5.078, 21.576], [9.825, 8.576, 23.146], [4.575, 1.568, 23.154], [6.236, 1.764, 18.888], [7.876, 4.968, 17.692], [8.569, 5.083, 21.56], [9.253, 1.558, 19.453], [5.726, 10.318, 23.579], [4.721, 6.313, 19.207], [10.972, 10.326, 23.572], [9.822, 1.576, 23.143], [8.566, 1.576, 21.557], [6.285, 0.4, 16.943], [5.78, 3.171, 17.412], [11.294, 1.579, 21.759], [6.039, 1.569, 21.757], [4.61, 0.269, 19.224], [11.246, 1.725, 18.395], [6.044, 5.072, 21.766], [4.575, 8.568, 23.154], [7.021, 5.267, 15.269], [11.346, 8.527, 19.096], [9.822, 5.075, 23.146], [7.516, 3.532, 16.318], [7.156, 10.322, 22.046], [3.331, 8.652, 18.067], [2.086, 3.102, 15.422], [11.334, 8.466, 17.135], [3.319, 1.58, 21.569], [6.043, 8.569, 21.763], [9.933, 3.744, 19.468], [8.532, 6.827, 23.525], [7.357, 6.798, 19.981], [1.913, 6.826, 22.054], [7.161, 6.822, 22.051], [4.578, 5.069, 23.159], [8.735, 5.434, 19.414], [10.836, 4.984, 16.876], [5.71, 8.626, 16.025], [4.645, 2.847, 19.696], [3.12, 9.754, 15.63], [7.799, 9.966, 14.846], [5.456, 4.517, 13.546], [3.505, 1.517, 17.344], [8.102, 8.838, 17.219], [10.887, 4.284, 14.948], [2.471, 7.784, 16.035], [6.559, 0.875, 12.843], [3.73, 8.17, 12.264], [8.818, 7.497, 14.075], [5.972, 6.397, 16.825], [2.076, 7.081, 19.939], [2.355, 0.977, 13.07], [9.806, 9.982, 19.28], [5.505, 2.937, 14.907], [10.266, 0.332, 16.071]]}, "run_times": ["melt and quench of 2 cells with the learned potential PET-MAD, 64 runs (160 atoms): 1,852 to 6,949 s each on 4 vCPUs (AMD EPYC, Intel Xeon).", "r²SCAN relaxation, 125 runs (160 atoms): 99 to 931 s each on 16 vCPUs (AMD EPYC, Intel Xeon).", "HSE06 single point, 3 runs (160 atoms): 389 to 431 s each on 16 vCPUs (AMD EPYC)."]}